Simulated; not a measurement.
{"formula": "CaTiO3", "space_group": "Imma", "property": "spin–orbit splittings at the band edges", "method": {"name": "r²SCAN with spin–orbit coupling", "program": "dft", "known_error": "In our tests on 11 semiconductors with no atom heavier than tellurium, r²SCAN's split-off energies were typically 5% under the measured ones (in Carrier and Wei, arXiv:cond-mat/0403409), while its gaps are usually too narrow, and its spin splittings have had only one test against measurement (Sakano et al., arXiv:1205.3005)."}, "notes": ["The bands, and so the gap, were made self-consistent with spin–orbit coupling, with no atom moved.", "The crystal has an inversion, which with time reversal keeps every level twofold, so no band's spins are split.", "Coordinates of k are in the reciprocal axes of the conventional cell.", "The remaining notes are on the crystal's structure and ground state.", "The gap in r²SCAN is typically 20 to 30% too narrow, by our tests."], "values": {"r²SCAN_gap_without_the_coupling_eV": 2.64, "r²SCAN_gap_with_the_coupling_eV": 2.64, "valence_top_at": "zone-boundary point k = (0, 1, 0)", "conduction_bottom_at": "Γ", "valence_spin_splitting_meV": 0, "valence_spin_splitting_coefficient_α_eV_Å": 0, "conduction_spin_splitting_meV": 0, "conduction_spin_splitting_coefficient_α_eV_Å": 0}, "measured": ["Measured on CaTiO3 (orthorhombic perovskite, Pnma): band gap 3.5 eV.", "Measured on CaTiO3 (Pnma): band gap 3.4 eV (n-type).", "Measured on CaTiO3 (Pnma): band gap 3.6 eV (approximate)."], "structure": {"cell": {"a": 5.422, "b": 7.601, "c": 5.431}, "sites": [["Ca", "4e", 0, 0.25, 0.4881], ["Ti", "4a", 0, 0, 0], ["O", "4e", 0, 0.25, 0.9159], ["O", "8g", 0.25, 0.0456, 0.25]], "relaxed_in": "r²SCAN", "starting_structure": "a calculated one from the Materials Project"}, "ground_state": {"method": "r²SCAN", "program": "dft", "energy_above_hull_meV_per_atom": 12, "magnetic_order": "none"}, "notes_on_the_results": {"notes": ["Without the coupling, the conduction edge at Γ has three levels within 190 meV. With it, the second pair of levels there lies 80 meV higher than the first, and the third 192 meV higher. The closest fit to one threefold level has a split-off energy of 27 meV. That doesn't count as a value, since unrelated levels can fit so small an energy by chance.", "Without the coupling, the valence edge isn't a threefold level that lies clear of the other bands, so it gets no split-off energy.", "The remaining notes are on the crystal's structure and ground state.", "The crystal lies 12 meV per atom above another structure of this formula, a measured one (COD 1567488) in space group Pnma."]}, "run_times": {"this_property": ["r²SCAN+SOC single point with band energies (10 atoms, 72 k-points, with a search for the band edges over many further k-points): 6 s on 16 vCPUs (AMD EPYC)."]}}